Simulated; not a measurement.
{"formula": "Sc4CoRu2Sn", "space_group": "R-3m", "property": "Mössbauer parameters", "of": {"nucleus": "119Sn"}, "method": {"name": "r²SCAN", "program": "dft", "known_error": "In our tests its isomer shifts missed 27 measured ones by 0.12 mm/s on average, and its splittings were typically a quarter off, and too large for tin(II)."}, "notes": ["The parameters are for atoms at rest. Velocities are for the γ ray of 23.87 keV. The splitting has the sign of eQVzz, for the excited level's tabulated quadrupole moment Q of −132 mb (Stone, IAEA, INDC(NDS)-0833, 2021).", "The hyperfine field rests on the calculated magnetic order, leaves out its orbital and dipolar parts, and isn't given as a value. At Sb in Pd₂MnSb it was 15% too large (Phys. Rev. C 13, OSTI 7362589).", "The isomer shift is against CaSnO₃ or SnO₂, from the density at the nucleus by a straight line that is fitted to the measured shifts of 27 sites. How well it ranks similar crystals hasn't been tested.", "Spin–orbit coupling is left out, which can move the gradients at and beside Sn. In our tests it moved some heavy elements' by next to nothing, and Bi's in Bi₂Se₃ by over half.", "The gradients are those of the magnetic state, whose order, uneven filling of the orbitals or slight distortion can give a site a gradient or an asymmetry that the structure's symmetry forbids.", "The remaining notes are on the crystal's structure and ground state.", "r²SCAN puts the magnetic metals Cr, Fe and Co too low in energy beside many of their compounds, so one that has been made can seem unstable, most of all where that element is among its competing phases.", "r²SCAN can give a metal moments that are too large, or that the real one lacks, and can choose the wrong order."], "values": {"sites": {"Sn": {"isomer_shift_mm_per_s": 1.7, "quadrupole_splitting_mm_per_s": 0.07, "Vzz_1e21_V_per_m2": -0.9, "asymmetry": 0, "Vzz_axis": "along c (towards a neighbouring Sc)", "contact_hyperfine_field_T": null}}}, "structure": {"cell": {"a": 4.623, "c": 22.799}, "sites": [["Sc", "6c", 0, 0, 0.1162], ["Sc", "6c", 0, 0, 0.3689], ["Co", "3a", 0, 0, 0], ["Ru", "6c", 0, 0, 0.249], ["Sn", "3b", 0, 0, 0.5]], "relaxed_in": "r²SCAN", "starting_structure": "a calculated one from the Alexandria database"}, "ground_state": {"method": "r²SCAN", "program": "dft", "energy_above_hull_meV_per_atom": 46, "magnetic_order": "antiferromagnetic"}, "notes_on_the_results": {"notes": ["At Sn the calculation gives a contact hyperfine field of zero.", "By Löwdin's projections, Sn's valence shell holds 1.37 s and 3.38 p electrons, of which the p orbital along the axis of Vzz holds 1.13 electrons, and the two across it 1.12 each on average. These counts move charge from anions to cations, so they compare only between sites with like neighbours, and to about 0.03 electron. In our tests an imbalance of under 0.2 electron followed the gradient poorly. In a few test crystals an s electron was worth about +3.6 mm/s of shift, and a p electron −0.4."]}, "run_times": {"this_property": ["r²SCAN single point with electric field gradients, 2 runs (16 atoms, spin-polarised): 57 s (392 k-points) and 96 s (784 k-points) on 16 vCPUs (AMD EPYC).", "r²SCAN single point (16 atoms, 392 k-points, spin-polarised): 80 s on 16 vCPUs (AMD EPYC).", "Together these used 62 vCPU-minutes."]}}